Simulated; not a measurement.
{"formula": "CaAuF4", "space_group": "I4/mcm", "property": "electric field gradients and quadrupole couplings", "method": {"name": "r²SCAN", "program": "dft", "known_error": "These runs use the DFT code's usual PAW data, as the ground state did."}, "notes": ["The gradients are for atoms at rest. Vzz is the tensor's principal value of largest size. A coupling is the size of eQVzz/h, for the isotope's tabulated quadrupole moment Q (Stone, IAEA, INDC(NDS)-0833, 2021).", "Spin–orbit coupling is left out, which can move the gradients at and beside Au. In our tests it moved some heavy elements' by next to nothing, and Bi's in Bi₂Se₃ by over half.", "The gradients are those of the magnetic state, whose order, uneven filling of the orbitals or slight distortion can give a site a gradient or an asymmetry that the structure's symmetry forbids. Where it makes a site's atoms differ, the largest is given. An NQR line leaves out the hyperfine field of that order, which would split it.", "The remaining notes are on the crystal's structure and ground state.", "With spin–orbit coupling a gap in r²SCAN is usually too narrow, so it needn't be nearer the real one than the gap without.", "r²SCAN can choose the wrong magnetic order, or give one to a crystal that really has none."], "caution": "The crystal's structure or ground state is in some doubt; see the notes after the results.", "values": {"sites": {"Ca": {"Vzz_1e21_V_per_m2": 1.79, "asymmetry": 0.0, "isotope": "43Ca", "quadrupole_coupling_size_MHz": 1.77, "highest_NQR_line_MHz": 0.379}, "Au": {"Vzz_1e21_V_per_m2": -6.27, "asymmetry": 0.76, "Vzz_axis": "at right angles to c", "isotope": "197Au", "quadrupole_coupling_size_MHz": 82.9, "highest_NQR_line_MHz": 45.3}, "F": {"Vzz_1e21_V_per_m2": 11.1, "asymmetry": 0.27}}}, "structure": {"cell": {"a": 5.525, "c": 11.099}, "sites": [["Ca", "4a", 0, 0, 0.25], ["Au", "4d", 0, 0.5, 0], ["F", "16l", 0.1859, 0.6859, 0.1388]], "relaxed_in": "r²SCAN", "starting_structure": "a calculated one from the Alexandria database"}, "ground_state": {"method": "r²SCAN", "program": "dft", "energy_above_hull_meV_per_atom": 63, "magnetic_order": "antiferromagnetic"}, "notes_on_the_results": {"notes": ["By Löwdin's projections in the DFT code, Au's d orbitals hold 9.24 electrons, and dxy + dx²−y² − (dxz + dyz)/2 − dz² is −0.56, with z along the axis of Vzz. These counts move charge from anions to cations, so they compare only between sites with like neighbours, and to about 0.03 electron. A positive imbalance makes Vzz more positive, but uneven p orbitals, which aren't counted, often outweigh it.", "The gradient at Au is less sure than the known error says. Those of linear gold(I) were 11 to 38% too small, and those of square-planar gold(III) up to 1.9 mm/s off, most of all where the measured one is near zero.", "The remaining notes are on the crystal's structure and ground state.", "Without a U, the gap in r²SCAN of a compound with moments on an open d shell can be several times too narrow."]}, "run_times": {"this_property": ["r²SCAN single point with electric field gradients (24 atoms, 128 k-points, spin-polarised): 53 s on 4 vCPUs (Intel Xeon).", "r²SCAN single point (24 atoms, 128 k-points, spin-polarised): 30 s on 16 vCPUs (AMD EPYC).", "Together these used 12 vCPU-minutes."]}}